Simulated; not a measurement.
{"formula": "SeOCl2", "space_group": "P2_1/c", "property": "effective masses", "method": {"name": "r²SCAN+rVV10 without spin–orbit coupling or phonons, as the bare bands' conductivity masses, averaged over each edge's carriers at 300 K", "program": "The DFT code and BoltzTraP2 26.3.1"}, "notes": ["A carrier's mass is the harmonic mean over directions.", "The distance to the next band is the least at one k-point, among the states within 0.1 eV of the edge.", "Coordinates of k are in the reciprocal axes of the conventional cell.", "The remaining notes are on the crystal's structure and ground state.", "In a crystal of molecules, the gap in r²SCAN+rVV10 was typically 35 to 45% narrower than by G₀W₀ in our tests."], "caution": "Some of these results are doubtful; see the notes after them.", "values": {"electron_mass_mₑ": 1.5, "electron_masses_by_direction_mₑ": {"along c": 1.1, "along b": 1.4, "normal to the bc plane": 3.4}, "electron_density_of_states_mass_mₑ": 1.8, "effective_density_of_conduction_states_at_300_K_per_cm3": 6.2e+19, "conduction_bottom_at": "zone-boundary point k = (0.5, 0, 0)", "distance_to_the_next_conduction_band_eV": 0.0, "hole_mass_mₑ": 5.7, "hole_masses_by_direction_mₑ": {"at 19° from the normal to the ab plane": 3.0, "at 19° from a": 9.9, "along b": 10}, "hole_density_of_states_mass_mₑ": 12, "effective_density_of_valence_states_at_300_K_per_cm3": 1.1e+21, "valence_top_at": "near k = (0.33, 0.13, −0.22)", "distance_to_the_next_valence_band_eV": 0.0}, "structure": {"cell": {"a": 8.843, "b": 5.78, "c": 7.398, "beta": 100.64}, "sites": [["Se", "4e", 0.1555, 0.0646, 0.2405], ["Cl", "4e", 0.2573, 0.7281, 0.9187], ["Cl", "4e", 0.3781, 0.2281, 0.2253], ["O", "4e", 0.0796, 0.2705, 0.8761]], "relaxed_in": "r²SCAN+rVV10", "starting_structure": "a calculated one from the Open Quantum Materials Database"}, "ground_state": {"method": "r²SCAN+rVV10", "program": "dft", "energy_above_hull_meV_per_atom": 0, "magnetic_order": "none"}, "notes_on_the_results": {"notes": ["HSE06 puts the valence top at Γ, so the holes' masses may differ from these."], "on_the_method": {"known_error": "We have no test on crystals of molecules or on bands as narrow as its holes', whose masses depend strongly on the functional, and whose real carriers often hop as small polarons."}}, "run_times": {"this_property": ["r²SCAN+rVV10 single point with band energies, 5 runs (16 atoms, 24 k-points): from 18 s (bands at 290 k-points) to 37 s (bands at 320 k-points) on 16 vCPUs (Intel Xeon), summing to 2.0 min.", "r²SCAN+rVV10 single point with band energies (16 atoms, 24 k-points, bands at 1 k-point): 13 s on 4 vCPUs (Intel Xeon).", "BoltzTraP2, band interpolation and Boltzmann transport (16 atoms, 12 bands, 568 irreducible k-points): 8 s on 4 vCPUs (Intel Xeon).", "Together these used 34 vCPU-minutes."]}}